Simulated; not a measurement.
{"material": "AlN with B on 16.7% of the cation sites and Gd on 16.7% of the cation sites, stress-free", "wanted": "its permittivity, stiffness and piezoelectric constants", "series": ["AlN with 8 B on cation sites and 8 X on cation sites, in a cell of 48 formula units, stress-free: the element X changes", "AlN with n B on cation sites and n Gd on cation sites, in a cell of 48 formula units, stress-free: the number n changes", "AlN with 8 X on cation sites and 8 Gd on cation sites, in a cell of 48 formula units, stress-free: the element X changes"], "method": "Plane-wave PAW DFT in our DFT code, at 0 K, in a neutral periodic cell of 48 formula units, Al32B8Gd8N48, with a smooth cutoff centred at 570 eV (510 in HSE06). Structures were searched with the learned potential PET-MAD, and relaxed on the forces of r²SCAN+rVV10. The cations are in one fixed quasi-random arrangement. The cell's a and c are relaxed, and it keeps its hexagonal shape. The 4f shell of Gd is held in the core. Values in r²SCAN, PBEsol, LDA and HSE06 are each relaxed again in that functional, on its own lattice. Gaps are between the last filled and the first empty level on four k-points that include Γ, after a search for lower electronic states. Optical permittivities and Born charges are by perturbation theory, on k-points that our DFT code refines. The ions' harmonic response, the stiffness and the Berry phases are by finite differences on the k-point (¼, ¼, ¼), and in HSE06 on those four points.", "definitions": "Permittivities are relative and at fixed strain, stiffnesses are at fixed field, and piezoelectric constants are the proper ones. All are those of one domain, with no part from moving walls, hopping defects or a change of phase. Axis 3 is c, from a cation to the anion that it bonds along c, and the tensors are averaged about it. d33f = e33/C33 and e31f = e31 − e33·C13/C33 are a clamped film's, kt² = e33²/(e33² + ε₀·ε33·C33), and the sound speed is the longitudinal one at open circuit. The effective polar frequency is that at which one vibration with all the Born charges' strength would give the ions' part of the permittivity. The shifts are means along axis 3, for a field or a strain along it, and linearity is tested only there. Coordinations are Hoppe's effective ones.", "known_errors": ["Mean errors of r²SCAN+rVV10 against measurements at room temperature, with marks that were set beforehand: undoped wurtzites' stiffness, 5% on 15 values (mark 10%); undoped wurtzites' piezoelectric constants, 17% on 6 values (mark 20%); undoped wurtzites' static permittivity, 8% on 5 values (mark 15%); AlScN's stiffness, 5% on 14 values (mark 10%) and 8% on 6 changes with doping (mark 50%); AlScN's piezoelectric constants e, 10% on 11 values (mark 20%) and 22% on 2 changes with doping (mark 50%); AlScN's piezoelectric constants d, 13% on 7 values (mark 30%); d33 in wurtzite alloys other than AlScN, 57% on 4 values (mark 30%), which misses; their gain in d33, 37% on 6 changes with doping (mark 50%); AlN alloys' coupling, 36% on 7 values (mark 30%) and 65% on 2 changes with doping (mark 50%), which misses; AlN alloys' sound speed, 6% on 5 values (mark 7%) and 20% on 3 changes with doping (mark 50%); AlN alloys' static permittivity, 19% on 8 values (mark 20%); wurtzites' optical permittivity, 12% on 11 values (mark 10%) and 37% on 5 changes with doping (mark 50%), which misses.", "For AlN and its alloys alone, the sizes were off by these amounts: static permittivity −35 to +15% (9 values); constants e −13 to +24% (14 values); constants d −22 to +28% (9 values); coupling −4 to +94% (7 values); stiffness −16 to +14% (19 values); optical permittivity −6 to −3% (3 values).", "Most alloys' measured values are films' or resonators', and laboratories differ by up to about half, so that error may not all be the method's. Strained films, GaN's piezoelectric constants and hosts other than AlN, GaN and ZnO weren't checked against measurements.", "Against denser k-meshes, in three alloys, the semilocal permittivities, stiffnesses and e33 moved by 0.2% at most, and the shears' e by under 2%.", "In 8 polar cells VASP, along our DFT code's patterns of shifts, differed on average by 12.6% in the ions' part of ε33, 1.2% in e33 and 0.3% in C33.", "In 12 nitride alloys, the standard deviation between two or three quasi-random arrangements was 0 to 8% in e33, 1 to 12% in d33f and 0 to 5% in ε33."], "phases": {"wurtzite": {"static_permittivity_33": {"r²SCAN+rVV10": 13.4, "r²SCAN": 13.62, "PBEsol": 14.36, "LDA": 14.02, "HSE06": 13.14}, "static_permittivity_11": {"r²SCAN+rVV10": 11.01, "r²SCAN": 11.01, "PBEsol": 11.73, "LDA": 11.61, "HSE06": 10.86}, "optical_permittivity_33": {"r²SCAN+rVV10": 5.13, "r²SCAN": 5.11, "PBEsol": 5.64, "LDA": 5.57, "HSE06": 4.91}, "optical_permittivity_11": {"r²SCAN+rVV10": 5.08, "r²SCAN": 5.04, "PBEsol": 5.58, "LDA": 5.53, "HSE06": 4.83}, "e33_C_per_m2": {"r²SCAN+rVV10": 1.61, "r²SCAN": 1.49, "PBEsol": 1.82, "LDA": 1.89, "HSE06": 1.66}, "e31_C_per_m2": {"r²SCAN+rVV10": -0.45, "r²SCAN": -0.43, "PBEsol": -0.47, "LDA": -0.49, "HSE06": -0.43}, "e15_C_per_m2": {"r²SCAN+rVV10": -0.4, "r²SCAN": -0.38, "PBEsol": -0.4, "LDA": -0.41, "HSE06": -0.38}, "d33_pm_per_V": {"r²SCAN+rVV10": 8.9, "r²SCAN": 8.6, "PBEsol": 10.6, "LDA": 10.4, "HSE06": 9.3}, "d31_pm_per_V": {"r²SCAN+rVV10": -4.0, "r²SCAN": -3.9, "PBEsol": -4.9, "LDA": -4.8, "HSE06": -4.2}, "d15_pm_per_V": {"r²SCAN+rVV10": -4.3, "r²SCAN": -4.0, "PBEsol": -4.6, "LDA": -4.6, "HSE06": -4.0}, "d33f_pm_per_V": {"r²SCAN+rVV10": 5.65, "r²SCAN": 5.43, "PBEsol": 6.69, "LDA": 6.54, "HSE06": 5.9}, "e31f_C_per_m2": {"r²SCAN+rVV10": -1.09, "r²SCAN": -1.03, "PBEsol": -1.2, "LDA": -1.25, "HSE06": -1.1}, "thickness_coupling_kt2_percent": {"r²SCAN+rVV10": 7.1, "r²SCAN": 6.3, "PBEsol": 8.8, "LDA": 9.1, "HSE06": 7.8}, "C33_GPa": {"r²SCAN+rVV10": 285, "r²SCAN": 275, "PBEsol": 273, "LDA": 289, "HSE06": 281}, "C11_GPa": {"r²SCAN+rVV10": 252, "r²SCAN": 247, "PBEsol": 233, "LDA": 244, "HSE06": 248}, "C12_GPa": {"r²SCAN+rVV10": 110, "r²SCAN": 105, "PBEsol": 102, "LDA": 108, "HSE06": 105}, "C13_GPa": {"r²SCAN+rVV10": 114, "r²SCAN": 111, "PBEsol": 110, "LDA": 116, "HSE06": 114}, "C44_GPa": {"r²SCAN+rVV10": 93, "r²SCAN": 93, "PBEsol": 86, "LDA": 89, "HSE06": 95}, "sound_speed_along_c_km_per_s": {"r²SCAN+rVV10": 8.24, "r²SCAN": 8.08, "PBEsol": 8.14, "LDA": 8.29, "HSE06": 8.22}, "gap_eV": {"r²SCAN+rVV10": 2.64, "r²SCAN": 2.62, "PBEsol": 2.2, "LDA": 2.25, "HSE06": 3.37}, "lattice_constants_A": {"r²SCAN+rVV10": [3.226, 4.894], "r²SCAN": [3.233, 4.901], "PBEsol": [3.23, 4.888], "LDA": [3.202, 4.851], "HSE06": [3.233, 4.884]}, "what_explains_them_in_r²SCAN+rVV10": {"c_over_a": 1.517, "mean_u": 0.3846, "least_and_most_buckling_of_a_column_A": [0.02, 0.87], "volume_per_cation_site_A3": 22.05, "density_g_per_cm3": 4.519, "by_element": {"Al": {"coordination": 3.9, "bond_A": 1.898, "bader_charge_e": 2.49, "born_charge_11_33_e": [2.63, 2.75], "shift_against_N_pm_per_MV_per_cm": 0.29, "shift_against_N_pm_per_percent_of_strain": 0.98}, "B": {"coordination": 3.0, "bond_A": 1.515, "bader_charge_e": 2.25, "born_charge_11_33_e": [2.14, 2.58], "shift_against_N_pm_per_MV_per_cm": 0.21, "shift_against_N_pm_per_percent_of_strain": -0.15}, "Gd": {"coordination": 4.3, "bond_A": 2.272, "bader_charge_e": 1.89, "born_charge_11_33_e": [3.41, 3.62], "shift_against_N_pm_per_MV_per_cm": 0.57, "shift_against_N_pm_per_percent_of_strain": 1.85}, "N": {"coordination": 2.6, "bond_A": 1.75, "bader_charge_e": -2.35, "born_charge_11_33_e": [-2.68, -2.87]}}, "largest_shear_stress_that_the_held_shape_leaves_GPa": 3.8, "effective_polar_frequency_11_33_per_cm": [546, 497], "ions'_part_of_the_permittivity_33": {"linear": 8.26, "between fields of ±1 MV/cm": 8.23}, "with_the_ions_clamped": {"e33_C_per_m2": -0.47, "C33_GPa": 443}, "ions'_part_of_e33_C_per_m2": {"linear": 2.08, "between strains of ±0.5%": 2.08}}}}, "changes": {"from": "AlN, stress-free", "the wurtzite phase's static permittivity along c": {"r²SCAN+rVV10": 4.25, "r²SCAN": 4.45, "PBEsol": 4.57, "LDA": 4.49, "HSE06": 3.99, "methods_agree_on_the_sign": "yes"}, "the wurtzite phase's e33, in C/m²": {"r²SCAN+rVV10": 0.1, "r²SCAN": 0.03, "PBEsol": 0.23, "LDA": 0.25, "HSE06": 0.13, "methods_agree_on_the_sign": "yes"}, "the wurtzite phase's d33 with its plane clamped, in pm/V": {"r²SCAN+rVV10": 1.73, "r²SCAN": 1.62, "PBEsol": 2.21, "LDA": 2.11, "HSE06": 1.88, "methods_agree_on_the_sign": "yes"}, "the wurtzite phase's thickness coupling kt², in %": {"r²SCAN+rVV10": 0.3, "r²SCAN": -0.1, "PBEsol": 1.2, "LDA": 1.2, "HSE06": 0.7, "methods_agree_on_the_sign": "too close to tell"}, "the wurtzite phase's C33, in GPa": {"r²SCAN+rVV10": -99, "r²SCAN": -109, "PBEsol": -81, "LDA": -82, "HSE06": -100, "methods_agree_on_the_sign": "yes"}}, "r²SCAN+rVV10_structure_of_the_wurtzite_phase": {"cell_A": [[9.677, 0.0, 0.0], [0.0, 11.174, 0.0], [0.0, 0.0, 9.789]], "fractional_positions": {"Al": "0.9915 0.0179 0.9976; 0.1706 0.2269 0.9913; 0.9959 0.1629 0.2419; 0.9863 0.0115 0.4939; 0.1427 0.2524 0.4794; 0.9915 0.1767 0.7407; 0.1859 0.4062 0.7531; 0.0062 0.6804 0.2529; 0.1694 0.9487 0.2464; 0.9950 0.4977 0.5200; 0.9871 0.6815 0.7545; 0.1498 0.9451 0.7493; 0.3272 0.1622 0.2467; 0.5061 0.3901 0.2619; 0.4983 0.2224 0.5138; 0.3442 0.4816 0.0042; 0.5015 0.7681 0.9753; 0.4965 0.9274 0.2295; 0.5069 0.7456 0.5140; 0.4757 0.9141 0.7408; 0.8287 0.2399 0.9959; 0.6671 0.1552 0.2493; 0.6681 0.9804 0.4925; 0.8169 0.2398 0.5080; 0.6639 0.1348 0.7509; 0.8110 0.4010 0.7449; 0.6691 0.5022 0.0032; 0.8419 0.9130 0.2291; 0.6606 0.4910 0.5222; 0.8287 0.7460 0.5082; 0.6739 0.6700 0.7569; 0.8247 0.9183 0.7609", "B": "0.1756 0.4517 0.2614; 0.3136 0.0007 0.9785; 0.2774 0.0498 0.5160; 0.3641 0.1259 0.7571; 0.5129 0.4708 0.7850; 0.3916 0.6395 0.7877; 0.7207 0.0176 0.0160; 0.8330 0.7168 0.0141", "Gd": "0.0131 0.4895 0.9711; 0.1738 0.7719 0.9716; 0.1701 0.7729 0.4989; 0.4944 0.2389 0.9725; 0.3228 0.6634 0.2249; 0.3342 0.4792 0.5010; 0.8637 0.4187 0.2632; 0.6563 0.6814 0.2518", "N": "0.9953 0.0051 0.1883; 0.1624 0.2249 0.1813; 0.9784 0.1714 0.4347; 0.1286 0.4118 0.4027; 0.9808 0.0113 0.6876; 0.1352 0.2711 0.6649; 0.9955 0.1791 0.9328; 0.2119 0.3839 0.9344; 0.0769 0.5311 0.1892; 0.1479 0.7862 0.2360; 0.9753 0.6515 0.4424; 0.1744 0.9753 0.4451; 0.0187 0.5101 0.7142; 0.1400 0.7780 0.7295; 0.9573 0.6819 0.9425; 0.1595 0.9618 0.9402; 0.3334 0.0086 0.1614; 0.5004 0.2326 0.2061; 0.3215 0.1634 0.4476; 0.5276 0.3846 0.4539; 0.3130 0.0210 0.6656; 0.4835 0.1969 0.7101; 0.3169 0.1291 0.9045; 0.5125 0.4380 0.9267; 0.3259 0.4552 0.2110; 0.4882 0.7782 0.1570; 0.3570 0.6656 0.4464; 0.5277 0.8905 0.4195; 0.3765 0.5155 0.7240; 0.4889 0.7354 0.7206; 0.3624 0.6453 0.9346; 0.4187 0.9112 0.9179; 0.6779 0.9983 0.1657; 0.8284 0.2349 0.1876; 0.6643 0.1466 0.4454; 0.8287 0.4115 0.4955; 0.6548 0.9763 0.6878; 0.8106 0.2374 0.6986; 0.6864 0.1318 0.9450; 0.8093 0.3997 0.9419; 0.6494 0.4862 0.1919; 0.8524 0.7496 0.1631; 0.6665 0.6546 0.4837; 0.8418 0.9050 0.4299; 0.6483 0.4981 0.7165; 0.8265 0.7568 0.6972; 0.6877 0.6758 0.9573; 0.8241 0.9411 0.9511"}}, "run_times": ["one phase's search with PET-MAD, and its r²SCAN+rVV10 relaxations in our DFT code, 2 runs (96 atoms): 140 to 439 s each on 8 vCPUs (Intel Xeon).", "r²SCAN+rVV10 relaxations and responses to fields and strains, for 1 phase, in our DFT code (96 atoms): 1,228 s on 16 vCPUs (Intel Xeon).", "the phases relaxed again in r²SCAN, in our DFT code, with steps from PET-MAD (96 atoms): 40 s on 8 vCPUs (AMD EPYC).", "r²SCAN relaxations and responses to fields and strains, for 1 phase, in our DFT code (96 atoms): 793 s on 16 vCPUs (Intel Xeon).", "the phases relaxed again in PBEsol, in our DFT code, with steps from PET-MAD (96 atoms): 51 s on 8 vCPUs (Intel Xeon).", "PBEsol relaxations and responses to fields and strains, for 1 phase, in our DFT code (96 atoms): 596 s on 16 vCPUs (Intel Xeon).", "the phases relaxed again in LDA, in our DFT code, with steps from PET-MAD (96 atoms): 41 s on 8 vCPUs (AMD EPYC).", "LDA relaxations and responses to fields and strains, for 1 phase, in our DFT code (96 atoms): 1,106 s on 16 vCPUs (Intel Xeon).", "HSE06 relaxations and responses to fields and strains, for 1 phase, in our DFT code (96 atoms): 8,119 s on 16 vCPUs (Intel Xeon)."]}